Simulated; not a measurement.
{"formula": "BaAg2S2", "space_group": "P-3m1", "property": "band gap under pressure", "method": {"name": "r²SCAN, from cells of slightly less and more volume with the shape and atoms relaxed, at 0 K", "program": "dft", "known_error": "In our tests of r²SCAN on nine mostly stiff crystals without moments, the gap's dE/d ln V was on average 1.0 eV from the measured one and its dE/dP 7 meV per GPa, though a soft crystal's error per GPa can be many times that."}, "notes": ["The remaining notes are on the crystal's structure and ground state.", "A real form can lie above another if it is made at high pressure or temperature. DFT can also misrank two forms, as r²SCAN puts rutile above anatase, and hcp Co above bcc.", "r²SCAN puts Cu's and Ag's filled d levels too high, so such a compound's gap is typically 0.6 to 1.1 eV too narrow, and can close."], "caution": "The crystal's structure or ground state is in some doubt; see the notes after the results.", "values": {"gap_slope_with_pressure_meV_per_GPa": 27.5, "gap_slope_with_log_volume_eV": -1.53, "least_direct_gap_slope_with_log_volume_eV": -1.53, "hydrostatic_bulk_modulus_GPa": 55.6}, "structure": {"cell": {"a": 4.385, "c": 7.239}, "sites": [["Ag", "2d", "1/3", "2/3", 0.3761], ["Ba", "1a", 0, 0, 0], ["S", "2d", "1/3", "2/3", 0.7441]], "relaxed_in": "r²SCAN", "starting_structure": "a measured one from the Crystallography Open Database"}, "ground_state": {"method": "r²SCAN", "program": "dft", "energy_above_hull_meV_per_atom": 26, "band_gap_eV": 1.38, "magnetic_order": "none"}, "notes_on_the_results": {"notes": ["With 2% less and more volume (steps of 0.02 in ln V), and the shape and atoms relaxed, the pressure changes by +1.17 and −1.06 GPa, which is a bulk modulus of 55.6 GPa. Each 1% of volume changes a by 0.35% and c by 0.29%.", "The r²SCAN gap changes by +32 meV when squeezed and by −30 meV when stretched, so dE/d ln V is −1.53 eV and dE/dP is 27.5 meV per GPa.", "The gap stays direct, so the least direct gap has nearly the same slope.", "The remaining notes are on the crystal's structure and ground state.", "The crystal lies 26 meV per atom above another structure of this formula, one from our own calculations in space group R-3."]}, "run_times": {"this_property": ["r²SCAN relaxation in a fixed cell, 5 runs (5 atoms, 375 k-points): from 9 s (1 step) to 25 s (4 steps) on 4 vCPUs (AMD EPYC), summing to 87 s.", "r²SCAN single point with band energies, 3 runs (5 atoms, bands at 46 k-points): from 4 s (108 k-points) to 4 s (100 k-points) on 4 vCPUs (AMD EPYC), summing to 12 s.", "Together these used 6.6 vCPU-minutes."]}}